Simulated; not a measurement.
{"formula": "PrGaO3", "space_group": "Pnma", "property": "lattice thermal conductivity", "of": {"temperature_K": 300}, "method": {"name": "the phonons' Boltzmann equation with three-phonon, four-phonon and isotope scattering, and wave-like tunnelling between branches, on forces from r²SCAN", "program": "Our DFT code, phono3py 4.13 and FourPhonon 1.3, with our own scripts for the force constants", "known_error": "In our test of r²SCAN near 300 K on 44 crystals that are bonded in three dimensions, it lay typically 13% above single crystals' measured values and 50% above polycrystals', and one in ten was off by a factor of 2."}, "notes": ["The crystal is taken as perfectly ordered, and any mixing of its elements on one kind of site, as in a solid solution, would usually lower the conductivity, and greatly if their masses differ widely.", "The conductivity is a mean over directions, for the perfect lattice as it is at 0 K, whether or not that survives to this temperature.", "The force constants were fitted to the forces in 70 randomly displaced supercells, with Born charges found by perturbation theory in our DFT code with r²SCAN.", "The strongest bonds set the cubic forces' share, which says little of a loosely held atom.", "The carriers' medians are weighted by the heat that each mode carries, and that of the free path needn't be the product of the other two. These medians follow whichever modes still carry the heat, so more scattering can raise them.", "Branches are counted from the lowest at each wavevector.", "The phonons' mesh has 315 wavevectors, and a listed mode's share of the heat is that of all its equivalent wavevectors together. The modes nearest Γ also stand for the longer waves that the mesh misses, so their shares, and those of the lowest frequencies, depend on the mesh.", "Tunnelling between branches is in the conductivity, and is left out of the shares of the heat and of the medians.", "The 4f levels of Pr, which scatter phonons and hold heat in a real crystal, are left out.", "An element's sites are numbered in the order in which the structure lists them.", "Wavevectors q are in the reciprocal axes of the conventional cell.", "Our tests of these vibrations against measurement had no crystal with a partly filled 4f shell in the core.", "The remaining notes are on the crystal's structure and ground state.", "Pr is calculated as trivalent, with its 4f electrons held in the core, so their moment and levels are left out. Its PAW file is pslibrary's, regenerated with an added f projector that was set by agreement with VASP.", "Pr's filled 4f level can really lie above the anions' bands, and narrow the gap greatly.", "The gap in r²SCAN is usually too narrow, unless a real 4f level lies inside it."], "caution": "The crystal's structure or ground state is in some doubt; see the notes after the results.", "structure": {"cell": {"a": 5.505, "b": 7.757, "c": 5.477}, "sites": [["Pr", "4c", 0.0358, 0.25, 0.4913], ["Ga", "4a", 0, 0, 0], ["O", "4c", 0.4863, 0.25, 0.5746], ["O", "8d", 0.2178, 0.5403, 0.7187]], "relaxed_in": "r²SCAN", "starting_structure": "a calculated one from the Materials Project"}, "values": {"conductivity_W_per_m_K": 5.8, "conductivity_by_axis_W_per_m_K": {"a": 5.1, "b": 5.8, "c": 6.6}, "isotopically_pure_conductivity_W_per_m_K": 5.8, "conductivity_in_100_nm_grains_W_per_m_K": 3.9, "conductivity_by_axis_within_one_100_nm_grain_W_per_m_K": {"a": 3.6, "b": 3.9, "c": 4.1}, "frequency_below_which_heat_is_carried_in_100_nm_grains_cm-1": {"50%": 76, "90%": 360}, "percent_of_heat_by_the_lowest_three_branches_in_100_nm_grains": 57, "lattice_thermal_diffusivity_mm2_per_s": 2.1, "isochoric_heat_capacity_MJ_per_m3_K": 2.83, "heat_carriers": {"median_free_path_nm": 44, "median_speed_km_per_s": 3.0, "median_lifetime_ps": 13, "percent_of_heat_capacity_that_carries_half_the_heat": 0.53}, "frequency_below_which_heat_is_carried_cm-1": {"50%": 62, "90%": 258}, "percent_of_heat_by_frequency_cm-1": {"0 to 50": 39, "50 to 100": 36, "100 to 150": 6, "150 to 200": 4, "200 to 250": 5, "250 to 300": 3, "300 to 350": 1, "350 to 400": 2, "400 to 450": 1, "over 450": 4}, "percent_of_heat_by_branch": {"1": 20, "2": 30, "3": 22, "4": 2, "5": 2, "6": 1, "7 to 60": 23}, "modes_that_carry_the_most_heat": [{"branch": 3, "at": "q = (0, 0, 1/9)", "equivalent_wavevectors": 2, "frequency_cm-1": 45, "speed_km_per_s": 6.3, "lifetime_ps": 57, "percent_of_heat": 6.9}, {"branch": 3, "at": "q = (0, 1/5, 1/9)", "equivalent_wavevectors": 4, "frequency_cm-1": 71, "speed_km_per_s": 5.9, "lifetime_ps": 19, "percent_of_heat": 4.4}, {"branch": 2, "at": "q = (1/7, 0, 0)", "equivalent_wavevectors": 2, "frequency_cm-1": 33, "speed_km_per_s": 3.7, "lifetime_ps": 63, "percent_of_heat": 3.8}, {"branch": 2, "at": "q = (0, 0, 1/9)", "equivalent_wavevectors": 2, "frequency_cm-1": 26, "speed_km_per_s": 3.7, "lifetime_ps": 75, "percent_of_heat": 3.2}, {"branch": 2, "at": "q = (1/7, 0, 1/9)", "equivalent_wavevectors": 4, "frequency_cm-1": 41, "speed_km_per_s": 3.5, "lifetime_ps": 37, "percent_of_heat": 3.1}, {"branch": 3, "at": "q = (0, 1/5, 0)", "equivalent_wavevectors": 2, "frequency_cm-1": 52, "speed_km_per_s": 5.8, "lifetime_ps": 20, "percent_of_heat": 2.9}, {"branch": 2, "at": "q = (0, 1/5, 0)", "equivalent_wavevectors": 2, "frequency_cm-1": 33, "speed_km_per_s": 3.7, "lifetime_ps": 45, "percent_of_heat": 2.7}, {"branch": 3, "at": "q = (1/7, 0, 1/9)", "equivalent_wavevectors": 4, "frequency_cm-1": 64, "speed_km_per_s": 5.3, "lifetime_ps": 13, "percent_of_heat": 2.5}], "heat_capacity_weighted_anharmonic_linewidth_percent_of_frequency": 2.7, "cubic_forces_at_classical_thermal_displacements_percent_of_harmonic": 14, "four_phonon_percent_of_heat_carrying_phonons_scattering": 5, "tunnelling_percent_of_conductivity": 9}, "ground_state": {"method": "r²SCAN", "program": "our DFT code", "energy_above_hull_meV_per_atom": 0, "magnetic_order_without_4f_moments": "none"}, "notes_on_the_results": {"notes": ["The conductivity would be 5% higher without four-phonon scattering, and unchanged in the relaxation-time approximation.", "Our own correction for the longest sound waves, which phono3py's mesh samples poorly, gives 16% of the conductivity.", "The grains' walls are taken to scatter every phonon. The conductivity in grains includes 0.55 W/(m K) of tunnelling, which was calculated again with the walls' scattering added to the modes' widths. The values by axis within one grain include tunnelling.", "Tunnelling isn't calculated again for the mean values without four-phonon scattering and with one isotope of each element, but is held at 0.55 W/(m K).", "By the fitted force constants, the lowest optical mode at Γ is 88 cm⁻¹, moving the atoms mostly along a, with 88% of its kinetic energy on Pr and 12% on O (12% on O2); and the lowest mode of the waves that double the cell, at q = (0, 1/2, 0), is 68 cm⁻¹, moving the atoms mostly along a, with 74% of its kinetic energy on Pr, 14% on Ga and 12% on O (11% on O2). A mode can be low because its atoms are heavy, so these shares needn't show which atom is held most loosely.", "A separate calculation of its harmonic spectrum, by frozen waves, found no imaginary mode at its own wavevectors.", "The remaining notes are on the crystal's structure and ground state.", "Only estimates put some other structures of this formula higher, so one may still be lower. They rest partly on a stored DFT result in VASP's r²SCAN, shifted by a fit to the scale of our DFT code's r²SCAN, and partly on structures that a learned potential relaxed, and DFT didn't."]}, "run_times": {"this_property": ["Drawing of randomly displaced supercells: 2 s on 4 vCPUs (Intel Xeon).", "Our DFT code, r²SCAN single point, 74 runs: from 15 s (60 atoms, 6 k-points) to 2.6 min (100 atoms, 2×2×2 k-mesh) on 4 vCPUs, summing to 55 min.", "Our DFT code, r²SCAN DFPT permittivity and Born charges with their ground state (20 atoms, 36 k-points, 144-point k-mesh for the field's response in a reduced basis): 2.8 min on 16 vCPUs (Intel Xeon).", "phono3py and FourPhonon, phonon Boltzmann transport with three-phonon scattering and randomly sampled four-phonon processes, after a fit of force constants to given forces (20 atoms, 315 three-phonon q-points): 5.0 min on 16 vCPUs (AMD EPYC).", "Together these used 5.8 vCPU-hours."]}}